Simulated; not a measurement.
{"formula": "Fr3MnO4", "space_group": "Imm2", "property": "Bader charges", "method": {"name": "r²SCAN+U+rVV10 (U = 1.7 eV on Mn), with Bader's analysis of the density", "program": "our DFT code", "known_error": "In our tests on over 100 crystals, our DFT code's and VASP's mean charges of an element differed by 0.01 e in the median, and by about 0.3 e at most, in perchlorates, where our DFT code's match a calculation with all the electrons."}, "notes": ["A Bader charge is not an oxidation state: in a salt it's usually smaller, and in an alloy it also counts how the atoms share the space.", "Our own script averages the atoms' charges, and gives any maximum of the density on a bond between two like atoms of a non-metal or metalloid to those atoms.", "The values leave out spin–orbit coupling.", "The remaining notes are on the crystal's structure and ground state.", "Nearly all the compounds of Fr from which the hull is built are copies of like elements' compounds, so a missing competing phase is likelier than usual.", "In our tests on oxides, the gap in r²SCAN with a U missed measured ones by 0.5 eV on average, and was about as often too wide as too narrow.", "r²SCAN+U+rVV10 can choose the wrong magnetic order, or give one to a crystal that really has none."], "caution": "The crystal's structure or ground state is in some doubt; see the notes after the results.", "structure": {"cell": {"a": 6.367, "b": 8.905, "c": 6.802}, "sites": [["Fr", "2a", 0, 0, 0], ["Fr", "4d", 0, 0.2413, 0.4886], ["Mn", "2b", 0, 0.5, 0.0374], ["O", "4c", 0.2844, 0, 0.6846], ["O", "4d", 0, 0.3419, 0.8988]], "relaxed_in": "r²SCAN+U+rVV10 (U = 1.7 eV on Mn)", "starting_structure": "a guess, made by putting other elements into another crystal's structure, with its cell estimated from like compounds, by learned potentials and a fit to DFT's volumes"}, "values": {"mean_charges_e": {"Fr": 0.86, "Mn": 1.94, "O": -1.13}, "mean_basin_volumes_Å3": {"Fr": 38.0, "Mn": 7.9, "O": 17.7}}, "ground_state": {"method": "r²SCAN+U+rVV10", "program": "our DFT code", "energy_above_hull_meV_per_atom": 0, "magnetic_order": "antiferromagnetic", "kind_of_order_is_decided_in_this_method": false}, "notes_on_the_results": {"notes": ["The remaining notes are on the crystal's structure and ground state.", "An estimate puts this formula's other structure higher. It rests on a stored DFT result in our DFT code's r²SCAN+U, shifted by a fit to the scale of our DFT code's r²SCAN+U+rVV10. Only the shift depends on a structure that a learned potential relaxed.", "The magnetic order is undecided, since the lowest states are too close to rank with confidence.", "The gap depends on the order: in r²SCAN+U+rVV10 and on the same k-points, another state, with a net moment of 2.0 μB per formula unit, has a gap that is 0.16 eV narrower."]}, "run_times": {"this_property": ["Our DFT code, r²SCAN+U+rVV10 single point with Bader charges (16 atoms, 96 k-points, spin-polarised): 55 s on 16 vCPUs (Intel Xeon)."]}}